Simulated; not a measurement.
{"formula": "NiRhGa2", "space_group": "P4/mmm", "property": "orbital make-up of the electronic states", "method": {"name": "r²SCAN, with Löwdin's projections of the states", "program": "our DFT code", "known_error": "In our tests on 61 crystals, our DFT code and VASP agreed within 0.05 eV on a centre and 1 point on a share nine times in ten, but another choice of orbitals often changes a share by 10 to 60% of itself, and typically moves a centre by 0.1 eV, or by 0.3 for an early metal's d and 0.7 for a metal's p."}, "notes": ["Our DFT code projects the states on free atoms' orbitals, made orthogonal by Löwdin's method, and our own script averages over energy, so counts and shares are approximate.", "A shell's centre is the mean energy of the middle 80% of its filled states, over all its element's atoms, and its marks are the means around their 10% and 90% points. Its count includes its share of the bonds, so a formally empty shell has one too.", "Energies are from the Fermi level, and states are counted down to −12 eV, or −17 for Ga 4s and Ga 4p. A shell may have gaps between its marks, so its centre is a mean and needn't be a level. Weight in a distant band can pull a mark far out, and the centre too.", "Densities of states are of both spins, and are converged to about 5%, except beside narrow peaks and in dips. Those at the Fermi level are averaged over about 0.1 eV, so beside a steep edge they take in its tail.", "The rest of the states lies in shells that aren't named, such as most elements' outer s, or in no orbital, as between the atoms. Most metals' empty p shells aren't projected on, so their neighbours' counts and shares take in part of that weight."], "structure": {"cell": {"a": 2.977, "c": 5.76}, "sites": [["Ni", "1a", 0, 0, 0], ["Rh", "1b", 0, 0, 0.5], ["Ga", "2h", 0.5, 0.5, 0.2361]], "relaxed_in": "r²SCAN", "starting_structure": "a calculated one from the Alexandria database"}, "values": {"filled_shells": {"Ni 3d": {"electrons_per_atom": 8.9, "centre_eV": -2.27, "lower_mark_eV": -4.0, "upper_mark_eV": -1.1}, "Rh 4d": {"electrons_per_atom": 8.4, "centre_eV": -3.15, "lower_mark_eV": -5.7, "upper_mark_eV": -1.4}, "Ga 4s": {"electrons_per_atom": 1.0, "centre_eV": -8.12, "lower_mark_eV": -10.8, "upper_mark_eV": -4.8}, "Ga 4p": {"electrons_per_atom": 2.2, "centre_eV": -4.84, "lower_mark_eV": -9.2, "upper_mark_eV": -1.5}}, "states_at_the_fermi_level_per_eV_per_atom": 0.48, "mean_states_per_eV_per_atom_in_ranges_from_the_fermi_level": {"−1.5 to 0 eV": 0.43, "−0.3 to 0 eV": 0.47, "0 to 0.3 eV": 0.46, "0 to 1.5 eV": 0.37}, "shares_at_the_fermi_level_percent": {"Ni 3d": 35, "Rh 4d": 32, "Ga 4p": 23, "Ga 4s": 5, "the rest": 5}, "states_at_the_fermi_level_per_eV_per_atom_of_its_element": {"Ni 3d": 0.68, "Rh 4d": 0.62, "Ga 4s": 0.044, "Ga 4p": 0.22}}, "ground_state": {"method": "r²SCAN", "program": "our DFT code", "energy_above_hull_meV_per_atom": 47, "magnetic_order": "none"}, "notes_on_the_results": {"notes": ["Within 1.5 eV of the Fermi level the density of states, per eV and atom and averaged over about 0.1 eV, is highest (1.03) at the lower end of that range. Within 1.5 eV of the Fermi level it is lowest (0.25) at the upper end of that range."]}, "run_times": {"this_property": ["Our DFT code, r²SCAN single point with density of states (4 atoms, 864 k-points, 5,808-point k-mesh for the density of states): 25 s on 4 vCPUs (AMD EPYC)."]}}